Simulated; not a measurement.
{"formula": "SrZnSn(PO4)2", "space_group": "P-1", "property": "elastic stiffness", "method": {"name": "r²SCAN, from the stresses under strains of about 1% with the atoms relaxed, at 0 K", "program": "dft", "known_error": "In our tests of r²SCAN on semiconductors and insulators without moments, the bulk modulus was typically 6% from the measured one (167 crystals), and the shear modulus 4%, mostly too high (57)."}, "notes": ["The constants are the independent ones, in Voigt's notation, with x along a and y in the plane of a and b.", "The first three moduli are a polycrystal's, as Hill's means of Reuss's and Voigt's bounds, and they give the sound speeds and the Debye temperature. The hydrostatic bulk modulus is a single crystal's, in the limit of zero pressure. The minimum conductivity is Cahill's estimate of what vibrations alone would carry in the same solid fully disordered, at high temperature, and isn't the crystal's.", "An elastically stable crystal can still have unstable vibrations.", "The values leave out spin–orbit coupling.", "The remaining notes are on the crystal's structure and ground state.", "The gap in r²SCAN is typically 20 to 30% too narrow, by our tests."], "values": {"bulk_modulus_GPa": 42.6, "shear_modulus_GPa": 25.5, "young_modulus_GPa": 63.9, "poisson_ratio": 0.25, "elastically_stable": true, "elastic_constants_GPa": {"C11": 94.7, "C12": 34.4, "C13": 27.2, "C22": 75.0, "C23": 27.5, "C33": 76.1, "C44": 27.2, "C55": 28.4, "C66": 31.0, "C14": 5.7, "C15": -24.4, "C16": -16.2, "C24": -3.6, "C25": -3.2, "C26": -5.7, "C34": 6.5, "C35": -13.1, "C36": -11.9, "C45": -4.4, "C46": -3.0, "C56": 8.7}, "density_g_per_cm3": 4.11, "hydrostatic_bulk_modulus_GPa": 38.1, "bulk_modulus_bounds_GPa": [38.1, 47.1], "shear_modulus_bounds_GPa": [23.3, 27.8], "universal_anisotropy_index": 1.2, "bulk_over_shear_modulus": 1.67, "young_moduli_along_x_y_z_GPa": [58.2, 54.1, 58.3], "linear_compressibilities_along_x_y_z_per_TPa": [9.51, 6.0, 10.7], "longitudinal_sound_speed_km_per_s": 4.32, "transverse_sound_speed_km_per_s": 2.49, "mean_sound_speed_km_per_s": 2.77, "debye_temperature_K": 339, "minimum_lattice_thermal_conductivity_W_per_m_K": 0.88}, "structure": {"cell": {"a": 5.343, "b": 8.291, "c": 9.474, "alpha": 109.89, "beta": 106.34, "gamma": 93.36}, "sites": [["Sr", "2i", 0.1144, 0.2622, 0.5089], ["Zn", "2i", 0.399, 0.6959, 0.8895], ["Sn", "2i", 0.0083, 0.8383, 0.1144], ["P", "2i", 0.1807, 0.5184, 0.245], ["P", "2i", 0.4513, 0.9776, 0.7365], ["O", "2i", 0.0516, 0.6052, 0.9014], ["O", "2i", 0.1328, 0.7083, 0.2697], ["O", "2i", 0.1704, 0.4918, 0.3937], ["O", "2i", 0.2441, 0.0419, 0.6331], ["O", "2i", 0.3048, 0.8215, 0.7501], ["O", "2i", 0.3061, 0.0676, 0.3169], ["O", "2i", 0.4473, 0.4982, 0.2125], ["O", "2i", 0.4055, 0.8735, 0.0958]], "relaxed_in": "r²SCAN", "starting_structure": "a calculated one from the Alexandria database"}, "ground_state": {"method": "r²SCAN", "program": "dft", "energy_above_hull_meV_per_atom": 38, "magnetic_order": "none"}, "run_times": {"this_property": ["r²SCAN relaxation in a fixed cell for the elastic constants, 13 runs (26 atoms, 54 k-points): from 16 s (1 step) to 38 s (8 steps) on 16 vCPUs (AMD EPYC), summing to 6.9 min."]}}